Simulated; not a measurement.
{"formula": "Cu4Au3Al4", "space_group": "I4/mmm", "property": "Bader charges", "method": {"name": "r²SCAN, with Bader's analysis of the density", "program": "our DFT code", "known_error": "In our tests on over 100 crystals, our DFT code's and VASP's mean charges of an element differed by 0.01 e in the median, and by about 0.3 e at most, in perchlorates, where our DFT code's match a calculation with all the electrons."}, "notes": ["Sites are numbered by element in the order of the structure's list, and are given only where an element's atoms differ by 0.05 e or more.", "A Bader charge is not an oxidation state: in a salt it's usually smaller, and in an alloy it also counts how the atoms share the space.", "Our own script averages the atoms' charges, and gives any maximum of the density on a bond between two like atoms of a non-metal or metalloid to those atoms.", "Electrons between the atoms, as in an electride, count as an atom's unless the density has a maximum there.", "The values leave out spin–orbit coupling."], "values": {"mean_charges_e": {"Cu": -0.52, "Au": -1.7, "Al": 1.8}, "charges_of_unlike_sites_e": {"Cu1": -0.41, "Cu2": -0.63, "Au1": -1.94, "Au2": -1.59}, "mean_basin_volumes_Å3": {"Cu": 14.4, "Au": 23.4, "Al": 6.9}}, "structure": {"cell": {"a": 3.211, "c": 30.159}, "sites": [["Cu", "4e", 0, 0, 0.0904], ["Cu", "4e", 0, 0, 0.27], ["Au", "2a", 0, 0, 0], ["Au", "4e", 0, 0, 0.3601], ["Al", "4e", 0, 0, 0.1866], ["Al", "4e", 0, 0, 0.449]], "relaxed_in": "r²SCAN", "starting_structure": "a calculated one from the Alexandria database"}, "ground_state": {"method": "r²SCAN", "program": "our DFT code", "energy_above_hull_meV_per_atom": 44, "magnetic_order": "none"}, "run_times": {"this_property": ["Our DFT code, r²SCAN single point with Bader charges (11 atoms, 675 k-points): 32 s on 4 vCPUs (AMD EPYC)."]}}